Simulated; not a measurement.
{"material": "amorphous Ta₀.₈La₀.₂O₂.₃ on InAs", "family": "amorphous insulators on silicon, germanium and other cubic channels", "design": {"channel": "InAs", "host": "Ta", "guest": "La", "share": 0.2, "nitrogen": 0}, "what": "one periodic stack of amorphous Ta₀.₈La₀.₂O₂.₃ and InAs(001), with two interfaces", "formula": "In48La9Ta35As40O113", "method": "A stack is periodic, with two abrupt interfaces on InAs(001), and has no native oxide, interlayer, hydrogen or fixed charge. Both of the channel's faces end in In. The insulator has just enough extra anions to take the electrons of the faces' cut bonds. The insulator was melted and quenched between the faces by the learned potential PET-MAD, with every mass set to 25 u, under restraints that keep the channel whole, its back bonds free of anions, the anions apart and the film unpolarised. Then r²SCAN relaxed it for up to about eight steps at one k-point, with the channel's inner planes held, and lined up the two sides by the potentials at their atoms. The insulator's edges are medians over 6 cells of the glass alone, which PET-MAD quenched and r²SCAN relaxed. They are from PBE0 with 1/ε∞ of exact exchange, in one snapshot of PET-MAD's zero-point and 300 K vibrations. The channel's edges are HSE06's at r²SCAN's lattice, with the valence edge raised as spin–orbit coupling raises r²SCAN's. The code is our DFT code, but for the channel's lattice and spin–orbit shift and the glass's ε∞, which are VASP's.", "check_against_measurements": {"summary": "This method failed its check, against internal photoemission from one group on 12 channels and photoemission from seven groups on silicon. Between channels, a change in the insulator's conduction edge over the channel's valence edge was 0.68 eV off (root mean square), where 0.5 was allowed and predicting no change gives 0.70. A change of insulator was 0.69 eV off for electrons, against 0.64, and 0.87 for holes, against 0.92. Without silica, both were about twice as far off as predicting no change. Against internal photoemission, the conduction edges of insulators other than silica lay 0.5 eV too low on silicon, on average, and 0.5 eV too high on germanium. Barriers for holes were 0.7 eV too high on average, and Al₂O₃'s and HfO₂'s on silicon 0.9 to 2.3 eV too high. Nine of the alloy channels weren't compared, SiGe among them. The channel's gap, which the barrier for electrons subtracts, is unchecked, as are the density, the permittivity and the bonds.", "properties": {}}, "caveats": ["The potential feels no long-range field, and it sets where the ions near the interface end up, and so the interface's dipole. Melting eight pairs again in r²SCAN moved their mean barriers by up to 0.7 eV, and the standard errors leave that out.", "A stack has a gap if r²SCAN gives it over 0.3 eV at its one k-point. The others are averaged in, and the mean is unsound if they are the majority.", "By our own rule, a cell is partly crystallised if its cations' strongest Bragg peak is over half a perfect crystal's. Glassy ones have 0.15 to 0.4 of it, and some lie between.", "The hybrid's gaps of these glasses can miss those of real films by about 2 eV either way. Silica's is 9.9 eV against a measured 8.9 (Afanas'ev and Stesmans, 2000)."], "this_stack": {"electron_barrier_ev": 2.854, "hole_barrier_ev": 2.6, "r2scan_gap_at_one_k_point_ev": 1.314}, "mean_of_all_stacks": {"electron_barrier_ev": 2.862, "hole_barrier_ev": 2.591, "percent_with_a_gap": 100.0}, "partly_crystallised": false, "strongest_bragg_peak_of_the_cations": 0.214, "mean_atom_of_the_channel_faces": {"bonds_to_insulator_anions": 2.375, "bonds_to_insulator_cations": 0.062, "bonds_along_the_face": 0.0, "share_with_under_four_bonds": 0.0}, "largest_force_left_ev_angstrom": 0.632, "quench_ps": 13.8, "structure_from_learned_potential": {"lattice_angstrom": [[12.219, 0.0, 0.0], [0.0, 12.219, 0.0], [0.0, 0.0, 32.985]], "sites_fractional": [["In", 0.0358, 0.0321, 0.4585], ["In", 0.2337, 0.276, 0.4444], ["In", 0.9711, 0.5596, 0.4897], ["In", 0.2361, 0.7198, 0.4626], ["In", 0.5104, 0.0264, 0.4605], ["In", 0.7264, 0.2195, 0.4614], ["In", 0.5232, 0.5028, 0.454], ["In", 0.7125, 0.7464, 0.4593], ["As", 0.0967, 0.4086, 0.4136], ["As", 0.373, 0.1369, 0.4151], ["As", 0.1324, 0.8717, 0.4184], ["As", 0.3746, 0.6174, 0.4152], ["As", 0.636, 0.3655, 0.4124], ["As", 0.883, 0.1298, 0.4169], ["As", 0.6139, 0.8836, 0.4129], ["As", 0.8705, 0.6312, 0.4227], ["In", 0.0062, 0.2581, 0.3694], ["In", 0.2534, 0.0002, 0.37], ["In", 0.9985, 0.75, 0.372], ["In", 0.2457, 0.4967, 0.3686], ["In", 0.5011, 0.252, 0.3675], ["In", 0.754, 0.0008, 0.3711], ["In", 0.4979, 0.7491, 0.3695], ["In", 0.7582, 0.5039, 0.3706], ["As", 0.125, 0.125, 0.3241], ["As", 0.375, 0.375, 0.3241], ["As", 0.125, 0.625, 0.3241], ["As", 0.375, 0.875, 0.3241], ["As", 0.625, 0.125, 0.3241], ["As", 0.875, 0.375, 0.3241], ["As", 0.625, 0.625, 0.3241], ["As", 0.875, 0.875, 0.3241], ["In", 0.0, 0.0, 0.2778], ["In", 0.25, 0.25, 0.2778], ["In", 0.0, 0.5, 0.2778], ["In", 0.25, 0.75, 0.2778], ["In", 0.5, 0.0, 0.2778], ["In", 0.75, 0.25, 0.2778], ["In", 0.5, 0.5, 0.2778], ["In", 0.75, 0.75, 0.2778], ["As", 0.125, 0.375, 0.2315], ["As", 0.375, 0.125, 0.2315], ["As", 0.125, 0.875, 0.2315], ["As", 0.375, 0.625, 0.2315], ["As", 0.625, 0.375, 0.2315], ["As", 0.875, 0.125, 0.2315], ["As", 0.625, 0.875, 0.2315], ["As", 0.875, 0.625, 0.2315], ["In", 0.0, 0.25, 0.1852], ["In", 0.25, 0.0, 0.1852], ["In", 0.0, 0.75, 0.1852], ["In", 0.25, 0.5, 0.1852], ["In", 0.5, 0.25, 0.1852], ["In", 0.75, 0.0, 0.1852], ["In", 0.5, 0.75, 0.1852], ["In", 0.75, 0.5, 0.1852], ["As", 0.125, 0.125, 0.1389], ["As", 0.375, 0.375, 0.1389], ["As", 0.125, 0.625, 0.1389], ["As", 0.375, 0.875, 0.1389], ["As", 0.625, 0.125, 0.1389], ["As", 0.875, 0.375, 0.1389], ["As", 0.625, 0.625, 0.1389], ["As", 0.875, 0.875, 0.1389], ["In", 0.0034, 0.9988, 0.0921], ["In", 0.2524, 0.246, 0.0915], ["In", 0.0057, 0.4964, 0.0937], ["In", 0.2488, 0.7503, 0.0939], ["In", 0.5086, 0.9958, 0.0922], ["In", 0.7536, 0.2425, 0.0923], ["In", 0.5092, 0.4943, 0.0935], ["In", 0.752, 0.7455, 0.0919], ["As", 0.1255, 0.3722, 0.046], ["As", 0.3881, 0.1245, 0.0447], ["As", 0.1215, 0.8658, 0.0465], ["As", 0.3767, 0.6188, 0.0526], ["As", 0.6357, 0.3723, 0.0442], ["As", 0.8721, 0.1161, 0.0447], ["As", 0.6286, 0.87, 0.0439], ["As", 0.893, 0.6296, 0.0478], ["In", 0.9963, 0.2489, 0.0012], ["In", 0.2746, 0.976, 0.0072], ["In", 0.9945, 0.7499, 0.9878], ["In", 0.2684, 0.4881, 0.0047], ["In", 0.485, 0.2777, 0.9993], ["In", 0.7937, 0.9479, 0.9988], ["In", 0.4898, 0.7397, 0.0035], ["In", 0.7926, 0.4791, 0.0055], ["O", 0.0678, 0.193, 0.644], ["O", 0.723, 0.4114, 0.7227], ["Ta", 0.843, 0.7152, 0.5529], ["O", 0.9346, 0.515, 0.7357], ["O", 0.6253, 0.8064, 0.9218], ["Ta", 0.6221, 0.0804, 0.9152], ["Ta", 0.7562, 0.9818, 0.692], ["La", 0.0414, 0.5723, 0.6805], ["O", 0.5704, 0.2273, 0.9435], ["O", 0.6928, 0.2022, 0.8845], ["O", 0.4291, 0.5824, 0.8492], ["Ta", 0.2464, 0.8265, 0.6655], ["Ta", 0.4965, 0.6388, 0.7994], ["La", 0.4516, 0.9479, 0.7469], ["Ta", 0.98, 0.0842, 0.8604], ["O", 0.3129, 0.0062, 0.8601], ["O", 0.4466, 0.7478, 0.7636], ["Ta", 0.7294, 0.6883, 0.6589], ["O", 0.1291, 0.7382, 0.6488], ["O", 0.7989, 0.3007, 0.6381], ["Ta", 0.7141, 0.2653, 0.7511], ["O", 0.1182, 0.1783, 0.4808], ["O", 0.0443, 0.9876, 0.605], ["O", 0.4479, 0.5844, 0.6119], ["O", 0.6256, 0.5983, 0.8986], ["O", 0.6237, 0.2256, 0.5916], ["Ta", 0.3953, 0.1667, 0.5684], ["La", 0.1861, 0.8554, 0.838], ["O", 0.1689, 0.3606, 0.5746], ["O", 0.1986, 0.2096, 0.774], ["La", 0.5723, 0.6182, 0.5507], ["O", 0.7175, 0.0305, 0.9514], ["O", 0.2304, 0.3859, 0.8376], ["O", 0.0217, 0.3999, 0.5155], ["O", 0.4384, 0.1454, 0.6236], ["O", 0.5871, 0.7845, 0.6376], ["Ta", 0.5883, 0.3315, 0.5452], ["Ta", 0.4618, 0.6974, 0.6519], ["Ta", 0.1191, 0.0395, 0.5599], ["O", 0.3707, 0.3244, 0.7218], ["O", 0.4789, 0.0278, 0.9291], ["Ta", 0.6834, 0.2095, 0.643], ["O", 0.7394, 0.7852, 0.5206], ["Ta", 0.7958, 0.5334, 0.7527], ["O", 0.0306, 0.1744, 0.5583], ["O", 0.6238, 0.366, 0.8481], ["O", 0.3856, 0.634, 0.6954], ["O", 0.9552, 0.0953, 0.9174], ["Ta", 0.7444, 0.9973, 0.7992], ["O", 0.8386, 0.4071, 0.8833], ["O", 0.6408, 0.4444, 0.5791], ["O", 0.232, 0.9323, 0.5681], ["Ta", 0.481, 0.5717, 0.9017], ["O", 0.9565, 0.5847, 0.8749], ["Ta", 0.8931, 0.6925, 0.8438], ["O", 0.5724, 0.2842, 0.758], ["O", 0.3998, 0.922, 0.4887], ["O", 0.0069, 0.7767, 0.8287], ["O", 0.2303, 0.7943, 0.7214], ["O", 0.4291, 0.0102, 0.5663], ["O", 0.565, 0.2574, 0.676], ["O", 0.2807, 0.2723, 0.6428], ["Ta", 0.0512, 0.0505, 0.6604], ["O", 0.7921, 0.3714, 0.7926], ["O", 0.6235, 0.6415, 0.9842], ["O", 0.8484, 0.5585, 0.5386], ["O", 0.0866, 0.06, 0.7172], ["O", 0.8553, 0.5974, 0.6523], ["O", 0.8048, 0.973, 0.748], ["O", 0.5977, 0.9787, 0.7899], ["Ta", 0.0651, 0.0014, 0.9437], ["Ta", 0.3616, 0.4483, 0.6118], ["O", 0.4675, 0.1801, 0.8727], ["O", 0.3991, 0.0959, 0.7006], ["O", 0.4676, 0.419, 0.9099], ["O", 0.1528, 0.5779, 0.4876], ["O", 0.1025, 0.5773, 0.5696], ["Ta", 0.6619, 0.8257, 0.8657], ["O", 0.0538, 0.9687, 0.5176], ["Ta", 0.2895, 0.6676, 0.7489], ["O", 0.0045, 0.6, 0.9538], ["O", 0.365, 0.3742, 0.9799], ["O", 0.0093, 0.4303, 0.6318], ["O", 0.1817, 0.5674, 0.7345], ["O", 0.5168, 0.4384, 0.5125], ["O", 0.6122, 0.5658, 0.7772], ["Ta", 0.405, 0.233, 0.6771], ["O", 0.9726, 0.7193, 0.5186], ["O", 0.6024, 0.6324, 0.4812], ["O", 0.3523, 0.8341, 0.9807], ["O", 0.7624, 0.8391, 0.8206], ["O", 0.1055, 0.1939, 0.8575], ["O", 0.1936, 0.9669, 0.6585], ["O", 0.2215, 0.6089, 0.9629], ["Ta", 0.261, 0.7452, 0.9443], ["O", 0.2369, 0.356, 0.5026], ["O", 0.2503, 0.7068, 0.7998], ["O", 0.0812, 0.9694, 0.8853], ["O", 0.7764, 0.8346, 0.6734], ["La", 0.1029, 0.7646, 0.5729], ["O", 0.6066, 0.9629, 0.7015], ["O", 0.2434, 0.1514, 0.5528], ["O", 0.1241, 0.3717, 0.6983], ["O", 0.7922, 0.7402, 0.8863], ["O", 0.1268, 0.8276, 0.9514], ["Ta", 0.3447, 0.0807, 0.9046], ["O", 0.3901, 0.5419, 0.7697], ["O", 0.7004, 0.0524, 0.6398], ["O", 0.6554, 0.0798, 0.4785], ["O", 0.9073, 0.0199, 0.6707], ["O", 0.7316, 0.6609, 0.5966], ["Ta", 0.5479, 0.2975, 0.8897], ["O", 0.8275, 0.6115, 0.8026], ["O", 0.2678, 0.9725, 0.7752], ["Ta", 0.1091, 0.2793, 0.5279], ["Ta", 0.1327, 0.3431, 0.6444], ["La", 0.8326, 0.4598, 0.6005], ["La", 0.513, 0.9668, 0.6353], ["O", 0.4228, 0.6648, 0.9405], ["Ta", 0.175, 0.3095, 0.8799], ["Ta", 0.1548, 0.0701, 0.7681], ["O", 0.7563, 0.6471, 0.7184], ["O", 0.799, 0.5499, 0.9445], ["Ta", 0.1931, 0.4975, 0.5364], ["O", 0.447, 0.4087, 0.6551], ["O", 0.2275, 0.4804, 0.6373], ["Ta", 0.7173, 0.6858, 0.9441], ["O", 0.2636, 0.763, 0.5225], ["O", 0.8157, 0.7756, 0.9728], ["O", 0.4837, 0.7882, 0.5566], ["O", 0.3294, 0.5279, 0.5558], ["O", 0.4876, 0.1998, 0.5256], ["O", 0.2821, 0.2274, 0.908], ["O", 0.0747, 0.3965, 0.9101], ["Ta", 0.947, 0.4876, 0.9244], ["O", 0.4106, 0.8515, 0.6812], ["O", 0.9222, 0.7857, 0.5922], ["O", 0.0582, 0.0268, 0.8085], ["O", 0.7421, 0.1597, 0.7951], ["O", 0.4151, 0.3289, 0.5783], ["O", 0.8545, 0.0135, 0.843], ["O", 0.7429, 0.1635, 0.7073], ["O", 0.6433, 0.9804, 0.8695], ["O", 0.7133, 0.3062, 0.5155], ["O", 0.913, 0.382, 0.9704], ["O", 0.9561, 0.9296, 0.9744], ["La", 0.5246, 0.4572, 0.7175], ["Ta", 0.7827, 0.3109, 0.8471], ["O", 0.5547, 0.7529, 0.8367], ["Ta", 0.3692, 0.8723, 0.5399], ["O", 0.0933, 0.1238, 0.9763], ["O", 0.2442, 0.014, 0.9422], ["O", 0.5974, 0.6048, 0.6705], ["La", 0.2324, 0.3921, 0.7631], ["O", 0.2712, 0.759, 0.8894], ["O", 0.9047, 0.2198, 0.8465], ["O", 0.3354, 0.769, 0.621]]}, "structure_after_r2scan": {"lattice_angstrom": [[12.219, 0.0, 0.0], [0.0, 12.219, 0.0], [0.0, 0.0, 32.985]], "sites_fractional": [["In", 0.0206, 0.0317, 0.4583], ["In", 0.2349, 0.2715, 0.4478], ["In", 0.968, 0.553, 0.4902], ["In", 0.2381, 0.713, 0.4652], ["In", 0.5042, 0.0386, 0.4672], ["In", 0.7276, 0.2409, 0.468], ["In", 0.5091, 0.4897, 0.4517], ["In", 0.7054, 0.7299, 0.4598], ["As", 0.0979, 0.4022, 0.4142], ["As", 0.3718, 0.1348, 0.4159], ["As", 0.131, 0.8706, 0.4226], ["As", 0.3693, 0.6157, 0.414], ["As", 0.6394, 0.3671, 0.4114], ["As", 0.8708, 0.1349, 0.4186], ["As", 0.6078, 0.8852, 0.4198], ["As", 0.87, 0.6293, 0.4235], ["In", 0.0025, 0.2545, 0.3703], ["In", 0.2504, 0.997, 0.3715], ["In", 0.0005, 0.7517, 0.3731], ["In", 0.2418, 0.4921, 0.3682], ["In", 0.5012, 0.251, 0.3686], ["In", 0.7482, 0.9985, 0.3731], ["In", 0.498, 0.751, 0.3712], ["In", 0.7588, 0.5044, 0.3703], ["As", 0.125, 0.125, 0.3241], ["As", 0.375, 0.375, 0.3241], ["As", 0.125, 0.625, 0.3241], ["As", 0.375, 0.875, 0.3241], ["As", 0.625, 0.125, 0.3241], ["As", 0.875, 0.375, 0.3241], ["As", 0.625, 0.625, 0.3241], ["As", 0.875, 0.875, 0.3241], ["In", 0.0, 0.0, 0.2778], ["In", 0.25, 0.25, 0.2778], ["In", 0.0, 0.5, 0.2778], ["In", 0.25, 0.75, 0.2778], ["In", 0.5, 0.0, 0.2778], ["In", 0.75, 0.25, 0.2778], ["In", 0.5, 0.5, 0.2778], ["In", 0.75, 0.75, 0.2778], ["As", 0.125, 0.375, 0.2315], ["As", 0.375, 0.125, 0.2315], ["As", 0.125, 0.875, 0.2315], ["As", 0.375, 0.625, 0.2315], ["As", 0.625, 0.375, 0.2315], ["As", 0.875, 0.125, 0.2315], ["As", 0.625, 0.875, 0.2315], ["As", 0.875, 0.625, 0.2315], ["In", 0.0, 0.25, 0.1852], ["In", 0.25, 0.0, 0.1852], ["In", 0.0, 0.75, 0.1852], ["In", 0.25, 0.5, 0.1852], ["In", 0.5, 0.25, 0.1852], ["In", 0.75, 0.0, 0.1852], ["In", 0.5, 0.75, 0.1852], ["In", 0.75, 0.5, 0.1852], ["As", 0.125, 0.125, 0.1389], ["As", 0.375, 0.375, 0.1389], ["As", 0.125, 0.625, 0.1389], ["As", 0.375, 0.875, 0.1389], ["As", 0.625, 0.125, 0.1389], ["As", 0.875, 0.375, 0.1389], ["As", 0.625, 0.625, 0.1389], ["As", 0.875, 0.875, 0.1389], ["In", 0.9996, 0.0025, 0.092], ["In", 0.2488, 0.2494, 0.0913], ["In", 0.0031, 0.4991, 0.0935], ["In", 0.2439, 0.7553, 0.0941], ["In", 0.504, 0.9999, 0.0921], ["In", 0.7506, 0.2454, 0.0922], ["In", 0.5071, 0.497, 0.093], ["In", 0.7476, 0.7486, 0.0919], ["As", 0.1206, 0.3732, 0.0452], ["As", 0.3835, 0.1294, 0.0441], ["As", 0.1171, 0.8697, 0.046], ["As", 0.373, 0.6245, 0.0538], ["As", 0.634, 0.3755, 0.0437], ["As", 0.8663, 0.1176, 0.0445], ["As", 0.6212, 0.8722, 0.0444], ["As", 0.8896, 0.6337, 0.0484], ["In", 0.9896, 0.2502, 0.0004], ["In", 0.2643, 0.987, 0.0054], ["In", 0.9876, 0.7565, 0.9887], ["In", 0.2612, 0.497, 0.0063], ["In", 0.4786, 0.2846, 0.9996], ["In", 0.7849, 0.95, 0.9994], ["In", 0.4809, 0.7448, 0.0031], ["In", 0.7932, 0.4806, 0.0064], ["O", 0.0674, 0.2047, 0.6421], ["O", 0.7135, 0.4109, 0.7259], ["Ta", 0.8273, 0.6925, 0.5562], ["O", 0.9299, 0.5004, 0.7381], ["O", 0.6132, 0.808, 0.9221], ["Ta", 0.615, 0.0844, 0.915], ["Ta", 0.7557, 0.9909, 0.6931], ["La", 0.0308, 0.5659, 0.6817], ["O", 0.5595, 0.2323, 0.9431], ["O", 0.6884, 0.2078, 0.8865], ["O", 0.4229, 0.5848, 0.8484], ["Ta", 0.2414, 0.8301, 0.659], ["Ta", 0.493, 0.641, 0.799], ["La", 0.451, 0.9375, 0.7432], ["Ta", 0.9814, 0.0877, 0.8583], ["O", 0.3, 0.0167, 0.859], ["O", 0.4621, 0.7444, 0.7579], ["Ta", 0.7401, 0.6934, 0.6628], ["O", 0.1214, 0.7364, 0.6544], ["O", 0.7788, 0.3153, 0.6481], ["Ta", 0.7018, 0.2663, 0.7542], ["O", 0.1138, 0.1711, 0.4821], ["O", 0.0318, 0.9946, 0.6057], ["O", 0.4422, 0.6271, 0.6089], ["O", 0.6133, 0.5961, 0.9012], ["O", 0.6272, 0.2691, 0.5961], ["Ta", 0.3584, 0.1625, 0.5852], ["La", 0.1847, 0.8594, 0.836], ["O", 0.145, 0.3658, 0.5716], ["O", 0.2161, 0.217, 0.7765], ["La", 0.5443, 0.6622, 0.5463], ["O", 0.7025, 0.0346, 0.9536], ["O", 0.2198, 0.3974, 0.8355], ["O", 0.9932, 0.3874, 0.507], ["O", 0.4733, 0.145, 0.6309], ["O", 0.6105, 0.7821, 0.6386], ["Ta", 0.544, 0.3134, 0.5402], ["Ta", 0.4812, 0.6977, 0.6565], ["Ta", 0.084, 0.0449, 0.5564], ["O", 0.3622, 0.3343, 0.715], ["O", 0.471, 0.0316, 0.9265], ["Ta", 0.6666, 0.2189, 0.6472], ["O", 0.7205, 0.7606, 0.5233], ["Ta", 0.7929, 0.5298, 0.7553], ["O", 0.0014, 0.1844, 0.5556], ["O", 0.6223, 0.3726, 0.8504], ["O", 0.3833, 0.6321, 0.6935], ["O", 0.9528, 0.1019, 0.9154], ["Ta", 0.7384, 0.9975, 0.8006], ["O", 0.8402, 0.4078, 0.8843], ["O", 0.5542, 0.4606, 0.5685], ["O", 0.1874, 0.9265, 0.5488], ["Ta", 0.4683, 0.5737, 0.9017], ["O", 0.9397, 0.5996, 0.8784], ["Ta", 0.8813, 0.7057, 0.8431], ["O", 0.5619, 0.2883, 0.7649], ["O", 0.3912, 0.9593, 0.5034], ["O", 0.0032, 0.7788, 0.8286], ["O", 0.2611, 0.807, 0.7178], ["O", 0.3659, 0.0071, 0.5891], ["O", 0.5556, 0.2623, 0.6859], ["O", 0.2859, 0.2293, 0.6383], ["Ta", 0.0505, 0.0634, 0.6609], ["O", 0.7866, 0.3679, 0.7941], ["O", 0.6126, 0.6444, 0.9849], ["O", 0.842, 0.5384, 0.5417], ["O", 0.0979, 0.0807, 0.7166], ["O", 0.8575, 0.6011, 0.6533], ["O", 0.7984, 0.9734, 0.7496], ["O", 0.5942, 0.9625, 0.7907], ["Ta", 0.0564, 0.004, 0.9427], ["Ta", 0.4064, 0.4649, 0.6047], ["O", 0.4638, 0.1837, 0.8705], ["O", 0.374, 0.0963, 0.7096], ["O", 0.4521, 0.4201, 0.9082], ["O", 0.1498, 0.5756, 0.4918], ["O", 0.1269, 0.5857, 0.574], ["Ta", 0.6536, 0.8281, 0.867], ["O", 0.9948, 0.9836, 0.5174], ["Ta", 0.2937, 0.6746, 0.7457], ["O", 0.9985, 0.6066, 0.9561], ["O", 0.366, 0.3906, 0.9811], ["O", 0.0186, 0.4353, 0.6307], ["O", 0.1741, 0.5843, 0.7365], ["O", 0.4765, 0.3679, 0.4947], ["O", 0.6108, 0.5656, 0.7799], ["Ta", 0.4002, 0.2177, 0.68], ["O", 0.961, 0.7045, 0.5234], ["O", 0.5882, 0.6165, 0.481], ["O", 0.3453, 0.8438, 0.9803], ["O", 0.7638, 0.8321, 0.8234], ["O", 0.098, 0.2057, 0.8582], ["O", 0.1831, 0.9688, 0.6576], ["O", 0.2107, 0.6222, 0.9663], ["Ta", 0.2542, 0.7534, 0.9447], ["O", 0.2245, 0.3564, 0.5042], ["O", 0.2756, 0.7232, 0.7979], ["O", 0.0775, 0.9721, 0.8843], ["O", 0.7867, 0.8404, 0.6773], ["La", 0.0832, 0.7646, 0.5778], ["O", 0.6043, 0.9639, 0.6971], ["O", 0.2143, 0.1503, 0.5596], ["O", 0.1441, 0.3875, 0.692], ["O", 0.7797, 0.742, 0.8887], ["O", 0.1205, 0.8384, 0.9519], ["Ta", 0.3377, 0.0907, 0.9028], ["O", 0.3867, 0.5432, 0.7682], ["O", 0.7077, 0.0666, 0.6396], ["O", 0.6343, 0.1183, 0.4879], ["O", 0.9086, 0.0334, 0.675], ["O", 0.7145, 0.6356, 0.5966], ["Ta", 0.5391, 0.3021, 0.8897], ["O", 0.8295, 0.6082, 0.8041], ["O", 0.2735, 0.9732, 0.7761], ["Ta", 0.0872, 0.2821, 0.5254], ["Ta", 0.1396, 0.3505, 0.6374], ["La", 0.757, 0.4337, 0.5912], ["La", 0.54, 0.9582, 0.6219], ["O", 0.4104, 0.6676, 0.9407], ["Ta", 0.1704, 0.322, 0.8789], ["Ta", 0.1688, 0.0793, 0.7673], ["O", 0.7635, 0.6485, 0.7214], ["O", 0.7918, 0.5522, 0.946], ["Ta", 0.2049, 0.498, 0.5391], ["O", 0.4841, 0.4333, 0.6499], ["O", 0.2638, 0.4547, 0.6257], ["Ta", 0.7086, 0.687, 0.9452], ["O", 0.3095, 0.7487, 0.5207], ["O", 0.8046, 0.7774, 0.9747], ["O", 0.4881, 0.8385, 0.567], ["O", 0.3493, 0.5297, 0.548], ["O", 0.4668, 0.1671, 0.5437], ["O", 0.2793, 0.2393, 0.9066], ["O", 0.0741, 0.4109, 0.9101], ["Ta", 0.9435, 0.4974, 0.9249], ["O", 0.4159, 0.8425, 0.6666], ["O", 0.8982, 0.7728, 0.5956], ["O", 0.0681, 0.0388, 0.807], ["O", 0.7284, 0.1558, 0.7973], ["O", 0.3994, 0.3239, 0.5789], ["O", 0.8602, 0.0093, 0.84], ["O", 0.7316, 0.1604, 0.7115], ["O", 0.6476, 0.9855, 0.8694], ["O", 0.6932, 0.325, 0.5237], ["O", 0.9108, 0.3866, 0.9707], ["O", 0.9441, 0.9329, 0.9718], ["La", 0.5194, 0.4544, 0.7189], ["Ta", 0.778, 0.3127, 0.8496], ["O", 0.5482, 0.7543, 0.8372], ["Ta", 0.3462, 0.881, 0.5476], ["O", 0.0862, 0.12, 0.9786], ["O", 0.2393, 0.0253, 0.9411], ["O", 0.6019, 0.612, 0.6777], ["La", 0.2276, 0.3999, 0.7609], ["O", 0.2602, 0.7646, 0.8896], ["O", 0.8965, 0.2178, 0.8451], ["O", 0.2842, 0.8026, 0.6051]]}, "definitions": "The barrier for holes is the channel's valence edge less the insulator's, and that for electrons is the insulator's conduction edge less the channel's. By our own rule, the glass's valence edge passes over one filled level for every 20 anions, which in oxides usually puts it 0.2 to 0.7 eV under the highest, and with nitrogen can put it further. Its conduction edge passes over up to as many empty levels that are spread over fewer than ten atoms.", "run_times": ["r²SCAN and HSE06 on the channel's crystal in our DFT code (8 atoms): 52 s on 16 vCPUs (AMD EPYC).", "melt, quench and vibrations of the glass with PET-MAD, 6 runs (99 atoms): 1,501 to 2,446 s each on 4 vCPUs (AMD EPYC).", "r²SCAN relaxation of the glass in our DFT code, 6 runs (99 atoms): 170 to 598 s each on 16 vCPUs (AMD EPYC, Intel Xeon).", "levels of the glass in our DFT code, once with HSE06 and twice with dielectric-dependent PBE0, 6 runs (99 atoms): 294 to 474 s each on 16 vCPUs (AMD EPYC, Intel Xeon).", "melt and quench of the insulator on the channel with PET-MAD, 10 runs (245 atoms): 553 to 1,244 s each on 16 vCPUs (AMD EPYC, Intel Xeon).", "r²SCAN relaxation of the stack in our DFT code, 10 runs (245 atoms): 449 to 1,393 s each on 16 vCPUs (AMD EPYC, Intel Xeon)."]}